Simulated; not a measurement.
{"material": "amorphous SiO₂/largely crystalline HfO₂ with an oxide layer of 75% W and 25% Rb", "family": "dipole layers between amorphous silica and largely crystalline hafnia", "design": {"dopant": "W", "codopant": "Rb", "share": 25}, "added_cations_1e14_per_cm2": {"Rb": 1.81, "W": 5.44}, "method": "Learned potentials made this structure. NEP89 quenched the two films, and PET-MAD relaxed them, and then, with every mass set to 25 u, melted the middle of the stack at 5000 K, held it at 3200 K for 4.5 ps, cooled it to 1400 K in 9 ps and then to 100 K, and relaxed it. r²SCAN at 500 eV (PAW, Γ point, dipole correction) then relaxed it for up to 12 steps, towards 0.12 eV/Å. Atoms tagged 0 stayed where the potentials put them, and those tagged 2 moved as one body. The undoped stacks' and crystalline oxides' values were calculated beforehand in the DFT code, with the same PAW files. A threshold shift is the vacuum step of a blank, which is the same stack with a layer of HfO₂, less this stack's.", "check_against_measurements": "This method missed its check: for six elements, differences between mean shifts were 0.32 V off, where 0.25 was allowed and predicting no change gives 0.44. That supports a large change's direction, and not its size. The other quantities are unchecked. No measured shift was compared for Rb. No measured shift was compared for W.", "limits": "There is no silicon channel, gate metal or fixed charge, and the layer was put at the interface by hand. The potentials have no explicit long-range electrostatics. PET-MAD's energies favour large dipoles more than r²SCAN's do, so it probably exaggerates differences between layers. The slab's free faces can set its gap. The melt's height is fixed by an assumed volume for each oxide, which the added thickness mostly repeats.", "note": "This is one small glass. Its step scatters from glass to glass by 0.6 to 1.2 V, depending on the layer, so only the mean of many is a prediction. A state's shares are as the DFT code divides it among the atoms, and another division would give other shares.", "zero_of_the_shifts": "The blank only adds HfO₂ to HfO₂, which should shift nothing, yet its vacuum step lies 0.26 ± 0.05 V from that of the stack with no layer, for an unknown cause. So the zero of these shifts is unsure by about that much, and those from the blank were mostly more negative than the measured ones.", "threshold_shift_of_all_cells_V": {"mean": -0.943, "standard_error": 0.091, "cells": 125, "mean_from_the_stack_with_no_layer": -0.665}, "r2SCAN": {"vacuum_step_hafnia_less_silica_eV": -1.906, "slab_gap_eV": 3.247, "highest_filled_state_shares": {"O": 0.97, "Si": 0.01, "Hf": 0.0, "Rb": 0.0, "W": 0.02}, "lowest_empty_state_shares": {"O": 0.39, "Si": 0.01, "Hf": 0.08, "Rb": 0.0, "W": 0.52}, "threshold_shift_V": 0.511, "largest_force_left_eV_per_angstrom": 0.096, "dopants": {"Rb": {"effective_coordination_number": 6.32, "oxygen_bond_angstrom": 3.049, "share_of_its_oxygens_on_Si": 0.47, "share_of_its_oxygens_on_Hf": 0.13}, "W": {"effective_coordination_number": 4.03, "oxygen_bond_angstrom": 1.808, "share_of_its_oxygens_on_Si": 0.16, "share_of_its_oxygens_on_Hf": 0.44}}, "Si_O_Si_bridges": 46, "oxygens_on_one_Si": 4, "O_O_bonds": 0}, "structure_from_the_learned_potentials": {"cell_angstrom": [10.5, 10.5, 30.0], "elements": "O O Si O Si O O O O O Si Si O O O O O O O Si O O Si O O O O O Si O O O O Si O Si O Si O O Si O O O Si O O O Si O Si Si Si Si Si O O O O O O O O O Si Si Si Si O Si O Si O O O Hf O O O O O O O Hf Hf O O O O O Hf Hf O O O O O O Hf Hf O O Hf O Hf O O Hf Hf O Hf Hf O O Hf O Hf O O Hf O O O O O O Hf O Hf O O Hf O O O Hf O Hf Hf O O Hf Hf O O Rb W O O O W O O Rb O O O O O O W O O O W W W O O O O", "tags": "111011001000011111000100110010101011101010011011010000000011000001111111212212121112222111212211112111111221122112221222212122221122111211222112111111111111111111111111111", "positions_angstrom": [[1.896, 3.672, 11.327], [0.004, 3.929, 9.443], [2.045, 0.653, 9.296], [2.556, 7.418, 8.511], [0.546, 2.983, 10.715], [0.122, 5.276, 17.282], [2.048, 0.667, 7.684], [3.734, 3.728, 5.75], [1.753, 9.588, 9.606], [0.396, 8.59, 7.466], [4.088, 7.032, 8.161], [5.14, 9.681, 6.632], [4.251, 5.845, 7.073], [0.916, 1.532, 10.076], [4.734, 0.192, 11.56], [7.426, 3.53, 12.278], [0.12, 7.59, 9.833], [0.88, 6.074, 11.68], [7.866, 5.01, 7.361], [4.957, 4.532, 6.435], [5.914, 10.472, 7.833], [8.28, 10.467, 8.976], [1.022, 4.642, 8.324], [4.654, 8.32, 7.371], [6.208, 1.37, 9.847], [6.321, 9.028, 10.011], [7.579, 8.41, 7.662], [7.849, 2.363, 8.101], [8.59, 2.424, 12.175], [9.134, 9.117, 5.59], [10.133, 2.936, 12.089], [1.551, 3.405, 7.412], [7.013, 4.164, 9.759], [1.189, 8.236, 8.814], [6.934, 9.77, 12.448], [10.323, 7.3, 11.43], [4.905, 8.029, 11.838], [7.139, 3.821, 8.181], [3.395, 5.934, 11.574], [9.204, 5.132, 5.218], [2.068, 5.248, 10.993], [6.347, 9.361, 5.556], [3.873, 10.435, 5.958], [2.139, 5.22, 9.347], [5.716, 9.392, 11.474], [7.524, 7.031, 5.475], [5.88, 5.525, 11.663], [8.589, 1.791, 10.688], [2.306, 0.413, 6.1], [3.465, 1.351, 9.716], [7.704, 5.474, 5.813], [7.001, 9.549, 8.656], [0.225, 5.644, 5.606], [2.143, 3.384, 5.87], [7.676, 8.526, 6.037], [5.615, 3.677, 7.652], [6.231, 4.824, 5.406], [2.024, 1.841, 5.367], [4.894, 6.673, 9.501], [8.323, 1.331, 13.338], [0.423, 7.21, 5.15], [0.58, 5.734, 7.2], [1.295, 9.807, 5.435], [1.266, 4.502, 5.041], [0.193, 8.676, 5.875], [4.8, 6.576, 11.114], [6.314, 4.043, 11.222], [7.754, 1.421, 9.4], [8.831, 6.766, 11.826], [7.394, 0.053, 13.813], [5.004, 3.021, 11.242], [4.798, 1.523, 10.608], [9.301, 6.8, 23.124], [7.346, 2.982, 20.684], [7.552, 9.553, 24.897], [5.804, 8.264, 24.518], [4.032, 0.266, 21.302], [2.306, 4.28, 22.934], [7.25, 0.152, 17.465], [4.055, 1.87, 24.956], [4.921, 5.256, 16.834], [5.847, 2.792, 15.957], [7.572, 5.445, 21.322], [9.308, 3.021, 24.522], [0.553, 0.436, 23.423], [5.809, 4.272, 22.937], [0.557, 1.87, 24.951], [4.033, 1.7, 17.428], [3.343, 7.901, 17.721], [9.745, 2.277, 20.095], [9.302, 8.265, 24.516], [9.252, 9.386, 20.82], [4.049, 9.554, 24.892], [7.553, 7.112, 24.944], [4.165, 3.003, 20.949], [3.473, 1.799, 14.632], [4.011, 5.523, 21.244], [5.652, 8.672, 18.797], [7.553, 5.681, 23.418], [7.808, 1.437, 19.312], [5.847, 5.965, 19.432], [6.02, 8.494, 15.943], [5.809, 9.616, 20.786], [2.009, 2.532, 19.673], [2.438, 9.386, 20.855], [4.05, 7.114, 24.944], [4.053, 4.31, 24.889], [2.432, 4.191, 20.767], [0.632, 1.174, 18.881], [0.549, 9.556, 24.888], [4.052, 5.683, 23.418], [7.779, 6.707, 19.616], [9.164, 5.194, 19.265], [7.557, 1.868, 24.959], [4.054, 0.436, 23.43], [0.555, 4.311, 24.885], [3.902, 6.904, 19.385], [5.807, 9.523, 22.939], [2.304, 6.803, 23.12], [5.808, 3.018, 24.524], [2.306, 1.55, 23.135], [7.397, 8.279, 20.802], [5.803, 6.797, 23.127], [0.586, 10.341, 21.202], [2.301, 9.526, 22.934], [9.306, 4.275, 22.934], [2.306, 3.022, 24.52], [5.806, 1.547, 23.142], [3.964, 1.598, 19.456], [7.663, 0.231, 21.266], [9.304, 1.551, 23.138], [7.555, 0.433, 23.431], [0.558, 5.049, 21.126], [8.075, 7.732, 17.85], [7.001, 7.183, 13.71], [2.302, 8.266, 24.513], [9.717, 7.562, 20.114], [5.76, 4.297, 20.743], [0.552, 5.685, 23.412], [7.558, 4.309, 24.892], [9.297, 9.526, 22.937], [9.164, 3.984, 20.868], [0.555, 6.385, 19.033], [0.554, 7.115, 24.94], [9.48, 6.771, 14.733], [0.608, 0.484, 14.123], [6.102, 4.04, 17.194], [3.75, 10.038, 16.099], [1.106, 0.052, 17.118], [2.506, 0.055, 19.224], [1.995, 8.949, 16.909], [7.646, 5.022, 16.941], [5.444, 3.412, 18.83], [4.258, 6.91, 14.586], [2.448, 5.386, 19.128], [1.773, 8.474, 15.276], [8.433, 9.48, 14.454], [0.001, 2.545, 17.569], [0.726, 7.928, 17.735], [5.841, 0.761, 19.562], [4.562, 1.1, 15.743], [9.349, 10.5, 19.14], [6.084, 0.509, 14.675], [9.396, 3.617, 15.337], [8.648, 7.697, 13.57], [9.411, 3.943, 17.004], [6.793, 8.93, 17.405], [1.942, 7.632, 20.092], [7.947, 2.848, 17.908], [10.338, 8.518, 12.494], [4.248, 8.271, 20.843]]}, "structure_after_r2SCAN": {"cell_angstrom": [10.5, 10.5, 30.0], "elements": "O O Si O Si O O O O O Si Si O O O O O O O Si O O Si O O O O O Si O O O O Si O Si O Si O O Si O O O Si O O O Si O Si Si Si Si Si O O O O O O O O O Si Si Si Si O Si O Si O O O Hf O O O O O O O Hf Hf O O O O O Hf Hf O O O O O O Hf Hf O O Hf O Hf O O Hf Hf O Hf Hf O O Hf O Hf O O Hf O O O O O O Hf O Hf O O Hf O O O Hf O Hf Hf O O Hf Hf O O Rb W O O O W O O Rb O O O O O O W O O O W W W O O O O", "tags": "111011001000011111000100110010101011101010011011010000000011000001111111212212121112222111212211112111111221122112221222212122221122111211222112111111111111111111111111111", "positions_angstrom": [[2.015, 3.611, 11.269], [0.033, 3.943, 9.459], [2.083, 0.622, 9.295], [2.556, 7.418, 8.511], [0.624, 2.98, 10.691], [1.047, 5.002, 17.244], [2.048, 0.667, 7.684], [3.734, 3.728, 5.75], [1.737, 9.571, 9.622], [0.396, 8.59, 7.466], [4.088, 7.032, 8.161], [5.14, 9.681, 6.632], [4.251, 5.845, 7.073], [0.97, 1.531, 10.05], [4.898, 0.146, 11.667], [7.487, 3.416, 12.285], [0.129, 7.51, 9.777], [0.99, 5.99, 11.615], [7.866, 5.01, 7.361], [4.957, 4.532, 6.435], [5.914, 10.472, 7.833], [8.298, 10.449, 8.961], [1.022, 4.642, 8.324], [4.654, 8.32, 7.371], [6.272, 1.327, 9.881], [6.341, 9.002, 10.005], [7.579, 8.41, 7.662], [7.849, 2.363, 8.101], [8.716, 2.376, 12.134], [9.134, 9.117, 5.59], [10.22, 2.966, 12.057], [1.551, 3.405, 7.412], [7.038, 4.128, 9.769], [1.189, 8.236, 8.814], [7.158, 9.617, 12.399], [10.423, 7.181, 11.361], [5.038, 7.959, 11.882], [7.139, 3.821, 8.181], [3.497, 5.872, 11.549], [9.204, 5.132, 5.218], [2.189, 5.185, 10.94], [6.347, 9.361, 5.556], [3.873, 10.435, 5.958], [2.209, 5.182, 9.298], [5.845, 9.323, 11.51], [7.524, 7.031, 5.475], [5.966, 5.467, 11.674], [8.691, 1.792, 10.634], [2.306, 0.413, 6.1], [3.535, 1.204, 9.785], [7.704, 5.474, 5.813], [7.001, 9.549, 8.656], [0.225, 5.644, 5.606], [2.143, 3.384, 5.87], [7.676, 8.526, 6.037], [5.615, 3.677, 7.652], [6.231, 4.824, 5.406], [2.024, 1.841, 5.367], [4.922, 6.674, 9.497], [8.576, 1.212, 13.248], [0.423, 7.21, 5.15], [0.58, 5.734, 7.2], [1.295, 9.807, 5.435], [1.266, 4.502, 5.041], [0.193, 8.676, 5.875], [4.895, 6.531, 11.11], [6.373, 3.972, 11.239], [7.802, 1.409, 9.387], [8.963, 6.605, 11.8], [7.741, -0.114, 13.717], [5.055, 2.96, 11.278], [4.872, 1.447, 10.662], [10.224, 6.492, 23.131], [8.262, 2.719, 20.689], [8.475, 9.245, 24.904], [6.727, 7.956, 24.524], [4.925, -0.026, 21.32], [3.229, 3.972, 22.941], [8.083, -0.134, 17.473], [4.979, 1.562, 24.963], [5.894, 5.006, 16.884], [6.623, 2.498, 15.976], [8.502, 5.175, 21.32], [10.231, 2.714, 24.529], [1.476, 0.128, 23.43], [6.733, 3.964, 22.944], [1.48, 1.562, 24.958], [4.779, 1.576, 17.542], [4.168, 7.62, 17.73], [10.617, 1.989, 20.121], [10.225, 7.957, 24.523], [10.146, 9.114, 20.817], [4.972, 9.247, 24.898], [8.476, 6.805, 24.951], [5.09, 2.747, 20.942], [3.991, 1.693, 14.831], [4.927, 5.248, 21.257], [6.476, 8.429, 18.818], [8.476, 5.373, 23.424], [8.686, 1.178, 19.302], [6.759, 5.712, 19.452], [6.665, 8.255, 16.013], [6.715, 9.334, 20.789], [2.887, 2.224, 19.789], [3.337, 9.085, 20.864], [4.974, 6.807, 24.95], [4.976, 4.002, 24.896], [3.344, 3.927, 20.776], [1.51, 0.9, 18.924], [1.472, 9.248, 24.895], [4.975, 5.376, 23.424], [8.701, 6.438, 19.592], [10.078, 4.905, 19.244], [8.481, 1.56, 24.965], [4.977, 0.128, 23.436], [1.478, 4.003, 24.892], [4.805, 6.641, 19.38], [6.73, 9.215, 22.946], [3.227, 6.495, 23.126], [6.731, 2.711, 24.531], [3.229, 1.243, 23.142], [8.3, 8.014, 20.766], [6.726, 6.489, 23.134], [1.49, 10.053, 21.209], [3.224, 9.218, 22.94], [10.229, 3.968, 22.941], [3.23, 2.714, 24.527], [6.73, 1.24, 23.149], [4.83, 1.301, 19.534], [8.564, -0.056, 21.285], [10.227, 1.243, 23.145], [8.478, 0.126, 23.437], [1.47, 4.774, 21.146], [8.859, 7.422, 17.808], [7.225, 7.04, 13.742], [3.226, 7.959, 24.52], [10.61, 7.283, 20.106], [6.686, 4.04, 20.737], [1.476, 5.378, 23.419], [8.481, 4.001, 24.899], [10.221, 9.218, 22.944], [10.079, 3.715, 20.867], [1.466, 6.104, 19.026], [1.477, 6.807, 24.946], [9.757, 6.591, 14.669], [0.99, 0.089, 14.132], [7.042, 3.746, 17.178], [4.405, 9.87, 16.245], [1.86, -0.248, 17.18], [3.4, -0.25, 19.231], [2.817, 8.698, 16.934], [8.611, 4.684, 16.851], [6.443, 3.162, 18.832], [4.774, 6.397, 14.701], [3.366, 5.093, 19.124], [2.553, 8.206, 15.311], [8.781, 9.327, 14.358], [0.94, 2.299, 17.637], [1.559, 7.651, 17.778], [6.726, 0.497, 19.596], [5.149, 0.956, 15.836], [10.217, 10.226, 19.15], [6.503, 0.296, 14.671], [10.418, 3.245, 15.324], [8.876, 7.512, 13.539], [10.354, 3.658, 16.971], [7.582, 8.657, 17.395], [2.85, 7.328, 20.116], [8.87, 2.539, 17.864], [10.471, 8.397, 12.419], [5.144, 7.992, 20.858]]}, "run_times": ["melt and quench of 2 cells with the learned potential PET-MAD, 64 runs (171 atoms): 2,789 to 5,677 s each on 4 vCPUs (AMD EPYC, Intel Xeon).", "r²SCAN relaxation, 128 runs (171 atoms): 146 to 1,477 s each on 16 vCPUs (AMD EPYC, Intel Xeon).", "HSE06 single point, 4 runs (171 atoms): 483 to 1,180 s each on 16 vCPUs (AMD EPYC, Intel Xeon)."]}